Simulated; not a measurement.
{"subject": "A step of wet etching: the Si–O bond of SiF₂–O in the ring SiF₂O(SiH₂O), attacked in water by H₃O⁺ (hydrolysis), with 3 further water molecules", "context": "The cluster is a free molecule that stands for one site of strained SiO₂, with no lattice to hold it. The etchant is met in acid baths. Clusters and etchants are crossed systematically, so this needn't be a workable etch, and one step's rate isn't a film's etch rate.", "cluster_smiles": "F[Si:1]1(F)O[SiH2][O:2]1", "etchant_smiles": "[OH3+:3]", "numbered_atoms": "1 is the centre, 2 leaves it, and 3 or an atom like it attacks. Protons on N, O, S and halogens are free to move, so the names are of the starting forms.", "total_charge": 1, "method": {"search": "A learned potential (OrbMol-v2), with a correction for the solvent that we fitted to DFT, searched at random for the complexes, intermediates and saddles, with protons passing directly or by way of the other molecules. It kept only paths on which the named etchant breaks the named bond, though a water may bind the centre too, and which leave the cluster's other bonds whole. So an attack by another of the molecules, on another bond or on a capping group may be faster. Most of that search ran on a quicker network that we taught to copy the potential, which then refined the lowest. All structures are closed shells, so no path by way of radicals, or of the solid's own electrons and holes, was searched.", "structures_and_vibrations": "B3LYP-D4 in PySCF, in a C-PCM continuum of water with SMD's radii (but at least 2 Å for metals), then converged the lowest candidates, followed each saddle downhill to both its ends by relaxations in short steps, and gave the vibrations, by differences of its forces. Its basis is def2-SVP on H to F, and def2-TZVP on heavier atoms without the main groups' f functions, with diffuse functions on N, chalcogens and halogens. Every structure, vibration and energy here is from DFT or beyond. ", "energies": "Final energies are single points by PySCF, in the def2-TZVPD basis with density fitting, in SMD's continuum of water at 25 °C, with SMD18's radii for Br and I and at least 2 Å for each metal. Elements past Kr have def2's scalar-relativistic core potentials, and there is no other relativity, no spin–orbit coupling and no counterpoise correction. The second continuum is C-PCM, with 1.2 times the van der Waals radii (1.32 Å for H, and at least 2.4 Å for metals) and no surface tensions. The values in a vacuum are on the same structures. There most ions with two or more negative charges don't bind their last electrons, which only the basis holds in. CCSD(T) is a composite estimate of its basis limit in a vacuum, with ωB97M-V's solvation energy added: Hartree–Fock in quadruple zeta, MP2's correlation extrapolated from triple and quadruple zeta (both by PySCF), and Psi4's DLPNO-CCSD(T) less its local MP2 in triple zeta, with its normal cut-offs, but for a tight one on pairs and looser ones on triples. The bases are jun-cc-pV(n+d)Z for H, B to F and Al to Cl, cc-pwCVnZ for the d block, and aug-cc-pwCVnZ less its highest diffuse shell for the heavier p block, with core potentials from Cu on. The d block's outer cores and the heavier p block's d shells are correlated, and other cores are frozen. On 14 small reactions of ours, the local approximation was 0.014 eV (0.6% of their mean size) from canonical CCSD(T) on average, and at most 0.04 eV (3%), and bound every complex a little too weakly.", "charges_and_bond_orders": "Charges, Wiberg's bond orders (both in intrinsic atomic orbitals) and frontier levels are ωB97M-V's in SMD. Atoms are numbered by their lines in that point's own structure, and angles are in degrees.", "free_energies": "A free energy adds to each method's energy the zero-point and thermal terms of a rigid rotor and harmonic oscillator, with Grimme's free-rotor entropy for soft modes, at 1 mol/L. Each state is the lowest arrangement that was found for it, with no symmetry number or entropy of conformers, so values are for one bond. Changes of conformer and of hydrogen bonds, the moves of protons away from an intermediate's centre or within the reactants' and products' complexes, and a metal's uptake of water are all taken to be fast.", "barriers_and_rates": "The barrier is the largest rise in free energy along the path, from the separate reactants, their complex, or any intermediate that is reached before that rise's top. B3LYP-D4, with estimated thermal terms, judges which minima off the path are so reached. But where such a minimum seemed deep enough to raise the barrier, and its way in lay within about 30 kJ/mol of that top, ωB97M-V at 25 °C settles it for all methods. Every method's barrier is along the path that is lowest by ωB97M-V, which needn't be its own lowest. Rates are Eyring's, with no tunnelling or recrossing. The continuum is that of pure water at 25 °C at every temperature, which is a rough stand-in for a hot or concentrated bath, and its own entropy is counted in the energy. Bringing molecules together costs a gas's entropy here, so a barrier from the separate reactants probably grows too fast with temperature, by roughly 15 kJ/mol in 100 K, and these rates give no reliable activation energy."}, "known_errors": "These calculations missed their check against measurements, in every method. On 31 measured rates of molecules in water, ωB97M-V's barriers are 13 kJ/mol (17%) off on average, which is over a hundredfold in rate. It orders 49 of 53 clearly different pairs of molecules' rates rightly, but its differences are about as far off as the measured ones are large. Against 19 etch rates of Si, Ge and their compounds, each taken as one site's barrier, it's 27 kJ/mol (30%) off, and orders only 16 of 21 clear pairs rightly, so it doesn't predict selectivities. Its 22 activation energies are 30 kJ/mol (51%) too low on average. No molecule tested an oxidation, fluoride's attack on Si, or any bond of Si or Ge but Si–O, and nothing tested HfO₂, ZrO₂, a low-k film or any III–V compound but AlN. For Si–O bonds, ωB97M-V's barriers are 13 kJ/mol (19%) too high on average for four methylsiloxanes with H₃O⁺ and OH⁻, but 30 (30%) too low against six etch rates of silica. H₃O⁺ has to stay beside the bond, and one of its own few waters attacks, so its barrier is probably higher than in a bath. Water's own path also runs in such a bath, so a barrier above water's doesn't mean that this etchant slows the step. In our own tests, three new searches in place of the one, with an earlier and less thorough way of following them up, moved 102 barriers by 4 kJ/mol (6%) on average, 13 of them by over 10, and by at most 26. Converging and vibrating the structures again in a triple-zeta basis on every atom moved 21 smaller cases' barriers by 1.2 kJ/mol (1.4%) on average, and by at most 4. The forces leave out the grid's response. Adding it, on a finer grid, moved 34 structures' free energies by 0.3 kJ/mol on average (0.4% of a typical barrier), and by at most 3.", "separate_reactants": {"about": "The zero of every level is the cluster alone at 1 mol/L, and the etchant together with its waters at 1 mol/L, each in the continuum.", "cluster": {"centre": "Si2", "centre's_charge": 2.08, "centre's_neighbours": [{"atoms": "Si2–O6", "group": "O(Si), which leaves", "length_ang": 1.643, "bond_order": 0.72, "charge": -1.04, "hydrogen_bonds_accepted": 0}, {"atoms": "Si2–F1", "group": "F", "length_ang": 1.581, "bond_order": 0.68, "charge": -0.55, "hydrogen_bonds_accepted": 0, "angle_from_the_leaving_atom": 115}, {"atoms": "Si2–F3", "group": "F", "length_ang": 1.581, "bond_order": 0.68, "charge": -0.55, "hydrogen_bonds_accepted": 0, "angle_from_the_leaving_atom": 115}, {"atoms": "Si2–O4", "group": "O(Si)", "length_ang": 1.643, "bond_order": 0.72, "charge": -1.04, "hydrogen_bonds_accepted": 0, "angle_from_the_leaving_atom": 91}], "highest_filled_eV": -11.884, "lowest_empty_eV": 0.687}, "etchant_with_its_waters": {"molecules": "H₃O⁺ + 3 H₂O", "highest_filled_eV": -12.24, "imaginary_modes_counted_as_real_per_cm": ["30i"]}}, "mechanism": "associative: the centre takes a new group, and the bond breaks afterwards", "lowest_path_found": [{"point": "the reactants' complex", "molecules": "Si₂H₂O₂F₂ + H₃O⁺ + 3 H₂O", "free_energy_at_25_C_kJ_per_mol": {"ωB97M-V": 33.6, "PBE0-D3(BJ)": 31.7, "r²SCAN-D4": 30.9, "LC-ωPBE-D3(BJ)": 34.7, "CCSD(T)": 35.2, "ωB97M-V in C-PCM": 35.2}, "energy_without_thermal_terms_by_ωB97M-V_kJ_per_mol": -21.5, "centre": "Si2", "centre's_charge": 2.07, "centre's_neighbours": [{"atoms": "Si2–O6", "group": "O(Si), which leaves", "length_ang": 1.648, "bond_order": 0.71, "charge": -1.02, "hydrogen_bonds_accepted": 1}, {"atoms": "Si2–F1", "group": "F", "length_ang": 1.578, "bond_order": 0.68, "charge": -0.54, "hydrogen_bonds_accepted": 0, "angle_from_the_leaving_atom": 116}, {"atoms": "Si2–F3", "group": "F", "length_ang": 1.582, "bond_order": 0.68, "charge": -0.55, "hydrogen_bonds_accepted": 0, "angle_from_the_leaving_atom": 114}, {"atoms": "Si2–O4", "group": "O(Si)", "length_ang": 1.64, "bond_order": 0.73, "charge": -1.03, "hydrogen_bonds_accepted": 0, "angle_from_the_leaving_atom": 91}]}, {"point": "held point 1", "what": "No lower saddle was found for this part, in which Si2–O8 forms. In its place this is the structure relaxed with Si2–O8 held apart, from which DFT falls to the bonded side when it's let go.", "force_left_on_that_bond_eV_per_ang": 0.05, "free_energy_at_25_C_kJ_per_mol": {"ωB97M-V": 37.3, "PBE0-D3(BJ)": 34.6, "r²SCAN-D4": 34.0, "LC-ωPBE-D3(BJ)": 38.4, "CCSD(T)": 38.1, "ωB97M-V in C-PCM": 38.8}, "energy_without_thermal_terms_by_ωB97M-V_kJ_per_mol": -19.5, "centre": "Si2", "centre's_charge": 2.07, "centre's_neighbours": [{"atoms": "Si2–O6", "group": "O(Si), which leaves", "length_ang": 1.645, "bond_order": 0.72, "charge": -1.03, "hydrogen_bonds_accepted": 0}, {"atoms": "Si2–F1", "group": "F", "length_ang": 1.58, "bond_order": 0.68, "charge": -0.54, "hydrogen_bonds_accepted": 0, "angle_from_the_leaving_atom": 114}, {"atoms": "Si2–F3", "group": "F", "length_ang": 1.578, "bond_order": 0.68, "charge": -0.55, "hydrogen_bonds_accepted": 0, "angle_from_the_leaving_atom": 114}, {"atoms": "Si2–O4", "group": "O(Si)", "length_ang": 1.648, "bond_order": 0.71, "charge": -1.02, "hydrogen_bonds_accepted": 1, "angle_from_the_leaving_atom": 91}, {"atoms": "Si2–O8", "group": "OH₂", "length_ang": 3.368, "bond_order": 0, "charge": -0.72, "hydrogen_bonds_accepted": 1, "angle_from_the_leaving_atom": 177}], "other_imaginary_modes_counted_as_real_per_cm": ["12i"]}, {"point": "intermediate 1", "what": "an adduct", "molecules": "Si₂H₄O₃F₂ + H₃O⁺ + 2 H₂O", "free_energy_at_25_C_kJ_per_mol": {"ωB97M-V": 0.7, "PBE0-D3(BJ)": -3.3, "r²SCAN-D4": -9.6, "LC-ωPBE-D3(BJ)": -3.4, "CCSD(T)": 7.1, "ωB97M-V in C-PCM": 13.3}, "energy_without_thermal_terms_by_ωB97M-V_kJ_per_mol": -60.2, "centre": "Si2", "centre's_charge": 1.99, "centre's_neighbours": [{"atoms": "Si2–O6", "group": "O(Si), which leaves", "length_ang": 1.841, "bond_order": 0.46, "charge": -0.97, "hydrogen_bonds_accepted": 1}, {"atoms": "Si2–F1", "group": "F", "length_ang": 1.62, "bond_order": 0.62, "charge": -0.58, "hydrogen_bonds_accepted": 0, "angle_from_the_leaving_atom": 92}, {"atoms": "Si2–F3", "group": "F", "length_ang": 1.651, "bond_order": 0.56, "charge": -0.62, "hydrogen_bonds_accepted": 0, "angle_from_the_leaving_atom": 174}, {"atoms": "Si2–O4", "group": "O(Si)", "length_ang": 1.684, "bond_order": 0.68, "charge": -1.04, "hydrogen_bonds_accepted": 0, "angle_from_the_leaving_atom": 82}, {"atoms": "Si2–O9", "group": "OH₂", "length_ang": 1.712, "bond_order": 0.57, "charge": -0.72, "hydrogen_bonds_accepted": 0, "angle_from_the_leaving_atom": 89}], "imaginary_modes_counted_as_real_per_cm": ["81i"]}, {"point": "saddle 1", "what": "Between the two ends of its descents, Si2–O6 breaks, H15 moves from O7 to O6 and H19 moves from O9 to O8.", "unstable_mode_per_cm": "236i", "that_mode_mostly_changes": ["O6–H15", "O7–H15"], "free_energy_at_25_C_kJ_per_mol": {"ωB97M-V": -1.6, "PBE0-D3(BJ)": -6.2, "r²SCAN-D4": -12.7, "LC-ωPBE-D3(BJ)": -6.1, "CCSD(T)": 4.6, "ωB97M-V in C-PCM": 8.3}, "energy_without_thermal_terms_by_ωB97M-V_kJ_per_mol": -59.6, "note": "By ωB97M-V, with the thermal terms, it lies under a neighbouring minimum, and so is no barrier from that side.", "centre": "Si2", "centre's_charge": 2.0, "centre's_neighbours": [{"atoms": "Si2–O6", "group": "O(Si), which leaves", "length_ang": 1.857, "bond_order": 0.45, "charge": -0.95, "hydrogen_bonds_accepted": 1}, {"atoms": "Si2–F1", "group": "F", "length_ang": 1.618, "bond_order": 0.62, "charge": -0.58, "hydrogen_bonds_accepted": 0, "angle_from_the_leaving_atom": 91}, {"atoms": "Si2–F3", "group": "F", "length_ang": 1.648, "bond_order": 0.56, "charge": -0.62, "hydrogen_bonds_accepted": 0, "angle_from_the_leaving_atom": 174}, {"atoms": "Si2–O4", "group": "O(Si)", "length_ang": 1.681, "bond_order": 0.69, "charge": -1.04, "hydrogen_bonds_accepted": 0, "angle_from_the_leaving_atom": 81}, {"atoms": "Si2–O9", "group": "OH₂", "length_ang": 1.708, "bond_order": 0.58, "charge": -0.72, "hydrogen_bonds_accepted": 0, "angle_from_the_leaving_atom": 89}], "other_changing_bonds": [{"atoms": "O6–H15", "length_ang": 1.245, "bond_order": 0.37}, {"atoms": "O7–H15", "length_ang": 1.164, "bond_order": 0.45}, {"atoms": "O8–H19", "length_ang": 1.418, "bond_order": 0.25}, {"atoms": "O9–H19", "length_ang": 1.065, "bond_order": 0.57}]}, {"point": "the products' complex", "molecules": "Si₂H₄O₃F₂ + H₃O⁺ + 2 H₂O", "energy_without_thermal_terms_by_ωB97M-V_kJ_per_mol": -140.9, "centre": "Si2", "centre's_charge": 2.08, "centre's_neighbours": [{"atoms": "Si2–O6", "group": "OH(Si), which leaves", "length_ang": 3.633, "bond_order": 0, "charge": -0.87, "hydrogen_bonds_accepted": 1}, {"atoms": "Si2–F1", "group": "F", "length_ang": 1.595, "bond_order": 0.65, "charge": -0.57, "hydrogen_bonds_accepted": 0}, {"atoms": "Si2–F3", "group": "F", "length_ang": 1.593, "bond_order": 0.65, "charge": -0.57, "hydrogen_bonds_accepted": 0}, {"atoms": "Si2–O4", "group": "O(Si)", "length_ang": 1.6, "bond_order": 0.76, "charge": -1.02, "hydrogen_bonds_accepted": 0}, {"atoms": "Si2–O9", "group": "OH", "length_ang": 1.609, "bond_order": 0.79, "charge": -0.9, "hydrogen_bonds_accepted": 1}], "imaginary_modes_counted_as_real_per_cm": ["23i"]}], "barrier": {"range_over_the_methods_kJ_per_mol": 4.8, "that_range_as_percent_of_ωB97M-V's_barrier": 13, "by_ωB97M-V_it_runs": "from the separate reactants to held point 1", "its_parts_by_ωB97M-V_kJ_per_mol": {"energy_in_a_vacuum": -46.8, "the_continuum": 27.2, "zero_point_energy": 6.1, "thermal_enthalpy": -0.2, "minus_T_times_entropy": 50.9}, "the_same_rise_by_the_structures'_B3LYP-D4_kJ_per_mol": 30.5}, "rates": [{"celsius": 25, "barrier_by_ωB97M-V_kJ_per_mol": 37.3, "log10_of_the_rate_per_second_with_1_mol_per_L_of_etchant": {"ωB97M-V": 6.3, "PBE0-D3(BJ)": 6.7, "r²SCAN-D4": 6.8, "LC-ωPBE-D3(BJ)": 6.1, "CCSD(T)": 6.1, "ωB97M-V in C-PCM": 6.0}, "log10_of_the_dilute_rate_constant_from_the_separate_reactants_by_ωB97M-V_L_per_mol_s": 6.3}, {"barrier_by_ωB97M-V_kJ_per_mol": 46.9, "log10_of_the_rate_per_second_with_1_mol_per_L_of_etchant": {"ωB97M-V": 5.9, "PBE0-D3(BJ)": 6.3, "r²SCAN-D4": 6.4, "LC-ωPBE-D3(BJ)": 5.8, "CCSD(T)": 5.8, "ωB97M-V in C-PCM": 5.7}}, {"celsius": 160, "barrier_by_ωB97M-V_kJ_per_mol": 60.7, "log10_of_the_rate_per_second_with_1_mol_per_L_of_etchant": {"ωB97M-V": 5.6, "PBE0-D3(BJ)": 6.0, "r²SCAN-D4": 6.0, "LC-ωPBE-D3(BJ)": 5.5, "CCSD(T)": 5.5, "ωB97M-V in C-PCM": 5.5}}], "net_reaction": {"about": "That bond's reaction with the neutral reagent, between separate molecules in the continuum with no explicit water, each at 1 mol/L but for water, which is pure. Against eight measured equilibria, ωB97M-V's net reactions are 28 kJ/mol (109%) too favourable for the four in which HF replaces a borate's OH, and 6 (47%) off on average for the rest.", "smiles": "F[Si]1(F)O[SiH2]O1 + O >> O[SiH2]O[Si](O)(F)F", "free_energy_at_25_C_kJ_per_mol": {"ωB97M-V": -106.8, "PBE0-D3(BJ)": -106.0, "r²SCAN-D4": -110.7, "LC-ωPBE-D3(BJ)": -106.5, "CCSD(T)": -107.8, "ωB97M-V in C-PCM": -109.1}, "energy_without_thermal_terms_by_ωB97M-V_kJ_per_mol": -131.2}, "starts_in_the_search": 8127, "doubts": ["Some of these results are doubtful; see the notes after them."], "series": ["SiF₂ in a ring of O and SiH₂, in which what changes is the ring's size", "SiF₂–O in the ring SiF₂O(SiH₂O) with each etchant"], "structures_ang": {"the separate cluster": ["F 1.826 1.607 -0.235", "Si 0.409 0.951 -0.480", "F -0.317 1.888 -1.526", "O -0.450 0.629 0.884", "Si -0.450 -1.043 0.526", "O 0.440 -0.643 -0.879", "H 0.331 -1.830 1.488", "H -1.790 -1.560 0.222"], "the reactants' complex": ["F 1.729 -0.327 0.720", "Si 0.828 0.122 1.935", "F 1.322 -0.765 3.149", "O 0.763 1.728 2.259", "Si -0.932 1.746 2.054", "O -0.802 0.072 1.698", "O 0.380 1.633 -1.023", "O -2.016 -1.527 -0.235", "O 1.696 -2.244 -1.818", "O -0.342 -0.665 -1.961", "H -1.634 1.978 3.323", "H -1.401 2.554 0.926", "H -0.053 0.254 -1.624", "H 1.309 1.835 -1.217", "H -0.122 2.380 -1.386", "H -1.753 -0.997 0.549", "H -2.935 -1.279 -0.422", "H 2.254 -2.233 -2.613", "H 0.473 -1.280 -1.918", "H 2.281 -1.959 -1.096", "H -1.046 -1.026 -1.300"], "held point 1": ["F -0.185 -1.447 -1.226", "Si 0.904 -0.417 -1.726", "F 2.301 -1.140 -1.604", "O 0.821 1.089 -1.062", "Si 0.511 1.786 -2.601", "O 0.604 0.202 -3.220", "O -2.688 -1.124 0.574", "O 1.404 -1.551 1.406", "O -0.224 1.998 1.365", "O -0.775 -0.372 2.132", "H -0.836 2.363 -2.690", "H 1.608 2.647 -3.058", "H -1.536 -0.699 1.532", "H -2.302 -1.443 -0.259", "H -3.212 -1.869 0.911", "H 2.122 -1.457 2.053", "H 1.323 -2.507 1.255", "H 0.244 1.787 0.528", "H 0.433 2.437 1.930", "H 0.066 -0.892 1.883", "H -0.581 0.609 1.877"], "intermediate 1": ["F -0.609 -1.953 1.717", "Si 0.340 -1.497 0.486", "F 0.040 -2.864 -0.391", "O 2.006 -1.742 0.532", "Si 2.439 -0.337 1.327", "O 0.817 0.051 1.361", "O -0.555 2.003 1.795", "O -1.685 -1.420 -2.685", "O -0.468 -0.561 -0.698", "O -0.873 2.012 -0.806", "H 3.024 -0.574 2.658", "H 3.253 0.574 0.504", "H -0.043 2.739 2.176", "H -0.770 2.240 0.843", "H 0.102 1.114 1.673", "H -1.120 -1.953 -3.269", "H -2.423 -2.005 -2.441", "H -0.572 0.449 -0.698", "H -0.972 -0.979 -1.534", "H -1.726 2.205 -1.231", "H -0.205 2.498 -1.320"], "saddle 1": ["F -0.445 -1.992 1.655", "Si 0.453 -1.516 0.396", "F 0.123 -2.861 -0.498", "O 2.117 -1.749 0.379", "Si 2.592 -0.369 1.192", "O 0.971 0.020 1.300", "O -0.334 1.943 1.921", "O -1.593 -1.441 -2.707", "O -0.394 -0.547 -0.726", "O -0.888 1.999 -0.674", "H 3.225 -0.643 2.493", "H 3.371 0.563 0.360", "H -0.704 2.165 1.022", "H -1.084 1.706 2.493", "H 0.303 0.996 1.690", "H -2.472 -1.786 -2.474", "H -1.758 -0.731 -3.350", "H -0.531 0.461 -0.674", "H -0.914 -0.946 -1.565", "H -1.769 2.182 -1.042", "H -0.269 2.544 -1.191"], "the products' complex": ["F -2.739 -2.084 1.263", "Si -1.981 -0.852 0.592", "F -3.142 0.063 -0.003", "O -1.186 -0.066 1.736", "Si 0.195 0.695 2.231", "O 1.322 0.597 1.022", "O 1.482 -1.858 -0.115", "O 1.164 1.948 -1.186", "O -1.072 -1.327 -0.649", "O -0.387 0.594 -2.565", "H -0.081 2.126 2.427", "H 0.661 0.006 3.447", "H 2.065 -1.943 -0.888", "H 1.546 -0.306 0.670", "H 1.671 -2.632 0.441", "H 0.796 2.835 -1.016", "H 1.245 1.470 -0.290", "H -0.131 -1.630 -0.490", "H -0.726 -0.121 -1.978", "H 0.466 1.396 -1.791", "H -1.169 1.090 -2.857"]}, "notes_on_the_results": {"doubts": ["The highest point of the climb is held point 1, and no saddle, so the barrier is only a rough one."]}, "run_times": ["search by a learned potential (OrbMol-v2) plus a model of solvation, 3 runs (11 to 21 atoms): 98 to 1,459 s each on 16 vCPUs (AMD EPYC).", "convergence of saddles, with the descents to their ends, by B3LYP-D4 in C-PCM water, in PySCF, 4 runs (21 atoms): 358 to 785 s each on 8 vCPUs (AMD EPYC, Intel Xeon).", "relaxation of the lowest candidates by B3LYP-D4 in C-PCM water, in PySCF, 4 runs (21 atoms): 237 to 372 s each on 8 vCPUs (AMD EPYC, Intel Xeon).", "vibrations by B3LYP-D4 in C-PCM water, in PySCF, 5 runs (21 atoms): 301 to 482 s each on 16 vCPUs (AMD EPYC, Intel Xeon).", "search by a learned potential (OrbMol-v2) plus a model of solvation, 2 runs (3 to 8 atoms): 10 to 17 s each on 4 vCPUs (AMD EPYC).", "relaxation of the lowest candidates by B3LYP-D4 in C-PCM water, in PySCF, 4 runs (3 to 13 atoms): 17 to 668 s each on 4 vCPUs (AMD EPYC).", "vibrations by B3LYP-D4 in C-PCM water, in PySCF, 4 runs (3 to 13 atoms): 7 to 260 s each on 4 vCPUs (AMD EPYC, Intel Xeon).", "def2-TZVPD single points in PySCF, in four functionals in SMD water, and in ωB97M-V also in C-PCM and a vacuum, 9 runs (3 to 21 atoms): 18 to 701 s each on 4 vCPUs (AMD EPYC, Intel Xeon)."]}